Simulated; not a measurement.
{"formula": "Cu2MgO4", "space_group": "I4_1/a", "property": "self-trapping of a carrier as a small polaron", "of": {"carrier": "hole"}, "method": {"name": "r²SCAN supercell at one k-point, searched from several distortions in PBEsol, with the carrier's self-interaction avoided by taking its energy from an orbital of the distorted, neutral cell and its forces from a run with a twentieth of it, and corrected for the cell's size", "program": "VASP 6.6.1, with our DFT code for the permittivities, and pydefect 0.10.1 for the correction", "known_error": "In 34 cases in oxides and halides, of which only three were free holes, it agreed with measurement on whether a carrier traps itself."}, "notes": ["The remaining notes are on the crystal's structure and ground state.", "In our tests on oxides and fluorides of Cu or Ag that is beyond divalent, the gap in r²SCAN was typically 45 to 65% narrower than HSE06's, which may itself be too wide."], "caution": "Some of these results are doubtful; see the notes after them.", "values": {"trapping_energy_eV": null}, "structure": {"origin_choice": 2, "cell": {"a": 5.368, "c": 9.313}, "sites": [["Cu", "8c", 0, 0, 0], ["Mg", "4b", 0, 0.25, 0.625], ["O", "16f", 0.1569, 0.0468, 0.8272]], "relaxed_in": "r²SCAN", "starting_structure": "a calculated one from the Materials Project"}, "ground_state": {"method": "r²SCAN", "program": "our DFT code", "energy_above_hull_meV_per_atom": 12, "magnetic_order": "none"}, "notes_on_the_results": {"notes": ["The supercell has 84 atoms, and its images lie 9.7 Å apart. In that cell, at one mean-value k-point, away from Γ, VASP relaxed three starting distortions with PBEsol, and then with r²SCAN the lowest that stayed localised. In r²SCAN, at that k-point, the undistorted cell's highest filled orbital is 82% on O and 17% on Cu, counting only what lies within spheres about the atoms. The hole's level is the energy of the highest filled orbital of the distorted, neutral cell.", "The numbers below aren't settled, and the hole may not be trapped at all, since it is spread over many atoms, and bound only by the correction for the cell's size.", "The hole may trap itself, but gains only 0.08 eV over a free one at the valence-band top, which is within this method's error. Its level lies 0.24 eV above that edge, and the distortion costs 0.16 eV of that. In this small cell the hole is on the verge of spreading out, so these numbers are for the lowest-energy structure in which it stayed localised. The true polaron may be a little wider, with a slightly different energy, and its level's depth is less certain than usual.", "14% of its orbital is on one O, with 25% in all on three more O nearby. The first O's 2 bonds to Cu, of 1.83 Å, shorten by 0.01 Å, and its 2 bonds to Mg, of 2.18 to 2.32 Å, lengthen by between 0.03 and 0.15 Å.", "These energies already include pydefect's correction for the cell's small size, mostly for the ions' polarisation beyond it. It lowers the hole's energy by 0.09 eV and deepens its level by 0.18 eV, but those parts depend on the supercell, and only the totals belong to the crystal. The correction uses a high-frequency permittivity of 7.6 to 12.0 by axis, and a static permittivity of 11 to 24 by axis.", "Hopping barrier: 0.01 eV, too small to resolve, since the hole's energy is about as low at a hop's midpoint as at its ends. Five kinds of hop between equivalent sites were calculated. On the easiest route across the crystal, the hardest hop moves the hole 2.46 Å, counted between the atoms that hold most of it. Tunnelling is left out. In our tests on holes in halides this method's barriers were on average 0.1 eV below measured ones, and at worst 0.3 below, and their order was no guide to the measured order.", "The remaining notes are on the crystal's structure and ground state.", "The crystal's relaxation moved far from the starting structure."]}, "run_times": {"this_property": ["Our DFT code, r²SCAN single point (14 atoms, 75 k-points): 6 s on 4 vCPUs (AMD EPYC).", "Our DFT code, r²SCAN DFPT Γ-point phonons, permittivity and Born charges with their ground state (14 atoms, 6×6×6 k-mesh, further k-points of its own for the field's response): 41 s on 16 vCPUs (AMD EPYC).", "pydefect, finite-size charge corrections, 8 runs: 3 to 5 s each on 4 vCPUs (AMD EPYC), summing to 29 s."]}}